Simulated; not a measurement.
{"formula": "EuZrS3", "space_group": "Pnma", "property": "Bader charges", "method": {"name": "r²SCAN, with Bader's analysis of the density", "program": "our DFT code", "known_error": "In our tests on over 100 crystals, our DFT code's and VASP's mean charges of an element differed by 0.01 e in the median, and by about 0.3 e at most, in perchlorates, where our DFT code's match a calculation with all the electrons."}, "notes": ["A Bader charge is not an oxidation state: in a salt it's usually smaller, and in an alloy it also counts how the atoms share the space.", "Our own script averages the atoms' charges, and gives any maximum of the density on a bond between two like atoms of a non-metal or metalloid to those atoms.", "The remaining notes are on the crystal's structure and ground state.", "r²SCAN can make the volume of a compound of divalent Eu 5% too small.", "r²SCAN puts europium's filled 4f states too high, so the real gap may be much wider than r²SCAN's.", "r²SCAN can choose the wrong magnetic order, or give one to a crystal that really has none."], "caution": "The crystal's structure or ground state is in some doubt; see the notes after the results.", "structure": {"cell": {"a": 7.153, "b": 9.689, "c": 6.621}, "sites": [["Eu", "4c", 0.0924, 0.25, 0.4674], ["Zr", "4a", 0, 0, 0], ["S", "4c", 0.4733, 0.25, 0.6141], ["S", "8d", 0.192, 0.5571, 0.6837]], "relaxed_in": "r²SCAN", "starting_structure": "a calculated one from the Materials Project"}, "values": {"mean_charges_e": {"Eu": 1.6, "Zr": 2.17, "S": -1.26}, "mean_basin_volumes_Å3": {"Eu": 19.3, "Zr": 12.6, "S": 27.6}}, "ground_state": {"method": "r²SCAN", "program": "our DFT code", "energy_above_hull_meV_per_atom": 0, "magnetic_order": "antiferromagnetic", "kind_of_order_is_decided_in_this_method": false}, "notes_on_the_results": {"notes": ["The remaining notes are on the crystal's structure and ground state.", "The magnetic order is undecided, since the lowest states are too close to rank with confidence."]}, "run_times": {"this_property": ["Our DFT code, r²SCAN single point with Bader charges (20 atoms, 200 k-points, spin-polarised): 2.4 min on 16 vCPUs (AMD EPYC)."]}}